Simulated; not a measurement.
{"formula": "SbOF3", "space_group": "Immm", "property": "effective masses", "method": {"name": "r²SCAN+rVV10 without spin–orbit coupling or phonons, as the bare bands' conductivity masses, averaged over each edge's carriers at 300 K", "program": "The DFT code and BoltzTraP2 26.3.1", "known_error": "We have no test on bands as narrow as its holes', whose masses depend strongly on the functional, and whose real carriers often hop as small polarons, while in our tests the electrons' masses of 12 semiconductors were 8% off HSE06's."}, "notes": ["The layers lie in the ab plane.", "A carrier's mass is the harmonic mean over directions.", "The distance to the next band is the least at one k-point, among the states within 0.1 eV of the edge.", "Values are capped at 50 mₑ. A heavier mass is only rough, and the interpolation's noise can make it far too light.", "Coordinates of k are in the reciprocal axes of the conventional cell.", "The remaining notes are on the crystal's structure and ground state.", "The gap of a halide in r²SCAN+rVV10 is typically 25 to 35% too narrow, by our tests."], "caution": "The crystal's structure or ground state is in some doubt; see the notes after the results.", "values": {"electron_mass_mₑ": 0.54, "electron_masses_by_direction_mₑ": {"along a": 0.39, "along b": 0.49, "along c": 0.98}, "electron_mass_within_layers_mₑ": 0.44, "electron_density_of_states_mass_mₑ": 0.56, "effective_density_of_conduction_states_at_300_K_per_cm3": 1.1e+19, "conduction_bottom_at": "Γ", "distance_to_the_next_conduction_band_eV": "over 5", "hole_mass_mₑ": 5.6, "hole_masses_by_direction_mₑ": {"along a": 1.9, "along c": "over 50", "along b": "over 50"}, "hole_mass_within_layers_mₑ": 3.8, "hole_density_of_states_mass_mₑ": 24, "effective_density_of_valence_states_at_300_K_per_cm3": 3e+21, "valence_top_at": "zone-boundary point k = (0.5, 0, 0.5)", "distance_to_the_next_valence_band_eV": 0.34}, "structure": {"cell": {"a": 3.748, "b": 4.066, "c": 8.143}, "sites": [["Sb", "2a", 0, 0, 0], ["O", "2b", 0, 0.5, 0.5], ["F", "2d", 0.5, 0, 0.5], ["F", "4i", 0, 0, 0.2293]], "relaxed_in": "r²SCAN+rVV10", "starting_structure": "a calculated one from the Materials Project"}, "ground_state": {"method": "r²SCAN+rVV10", "program": "dft", "energy_above_hull_meV_per_atom": 37, "magnetic_order": "none"}, "notes_on_the_results": {"notes": ["Electrons, whose edge lies at Γ: 0.39 mₑ along a, 0.49 along b and 0.98 along c, with a harmonic mean of 0.54. Within the layers the mass runs from 0.39 mₑ along a to 0.49 along b, with a harmonic mean of 0.44. Their density-of-states mass, with all bands and valleys, is 0.56 mₑ. At the edge's own wavevector, the next band lies 8.31 eV higher. Among the states within 0.1 eV of the edge, that vertical distance falls to about 8.08 eV.", "Holes, whose edge lies at the zone-boundary point k = (0.5, 0, 0.5): 1.91 mₑ along a, 220 along c and 320 along b, with a harmonic mean of 5.63. Within the layers the mass runs from 1.91 mₑ along a to 320 along b, with a harmonic mean of 3.79, or 3.67 with the heavier counted as 50. Their density-of-states mass, with all bands and valleys, is 24.2 mₑ. At the edge's own wavevector, the next band lies 0.72 eV lower. Among the states within 0.1 eV of the edge, that vertical distance falls to about 0.34 eV.", "The remaining notes are on the crystal's structure and ground state.", "Another structure of this formula, one built by analogy with a form of IOF₃, in space group P2_12_12_1, whose strongest bonds, judged by their lengths, form a three-dimensional network, lies 31 meV per atom below the crystal."]}, "run_times": {"this_property": ["r²SCAN+rVV10 single point with band energies, 5 runs (5 atoms, 128 k-points): from 10 s (bands at 120 k-points) to 16 s (bands at 320 k-points) on 4 vCPUs (Intel Xeon), summing to 66 s.", "BoltzTraP2, band interpolation and Boltzmann transport (5 atoms, 3 bands, 527 irreducible k-points): 8 s on 4 vCPUs (AMD EPYC).", "Together these used 4.9 vCPU-minutes."]}}